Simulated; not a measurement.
{"reaction": "[In(OEt)]2 → 2 In(OEt)", "what": "Splitting the dimer of ethoxoindium, in the gas", "ligands": {"OEt": "ethoxo"}, "about": "Each species is calculated as one uncharged molecule in vacuum, in its lowest form found, whatever its form in a real solid, liquid or vapour. Molecules are chosen to fill series, and some have never been made.", "series": ["Splitting the dimer of M(OEt), in the gas", "Splitting the dimer of InZ, in the gas"], "method": {"program": "The DFT code, in Gaussian basis sets, with all electrons and scalar relativity (X2C).", "structures": "Shapes, conformers and spins were searched with the learned potential OrbMol-v2. The lowest few of each spin were then relaxed in PBE0-D3(BJ), which also gave the harmonic vibrations. That used x2c-TZVPPall on C and H, and the energies' basis on other atoms.", "energies": "Single points on those structures, each with a search for lower electronic states, in x2c-TZVPPall (quadruple zeta from K on) with added diffuse functions, and with no counterpoise correction. Open shells are unrestricted, and so is a singlet where that lowers it. Each species has the spin that is lowest in ωB97M-V, which is the main method. ωB97M(2) is a double hybrid.", "CCSD(T)": "On restricted Hartree–Fock orbitals, in x2c-TZVPPall, plus MP2's change on going to x2c-QZVPPall with added diffuse functions. Hf to Hg instead have cc-pwCVTZ-PP and cc-pwCVQZ-PP, with core potentials. The valence is correlated, with any shells just under it, and the rest is frozen. It isn't extrapolated to a complete basis.", "thermal_terms": "An ideal gas at 1 bar, of rigid rotors with PBE0-D3(BJ)'s unscaled harmonic vibrations. The entropy of modes under about 100 cm⁻¹ is damped by Grimme's formula. Only one conformer counts, so entropies and free energies of floppy molecules are rough. All the methods share these terms, and the spin–orbit shift.", "charges_and_bond_orders": "Intrinsic charges and spin populations come from the DFT code's own form of intrinsic atomic orbitals, and bond orders are Wiberg–Mayer indices in similar orbitals.", "spin_orbit_coupling": "Its shift is that of self-consistent two-component PBE0, in a triple-zeta basis with spin–orbit core potentials on heavy atoms. A light degenerate radical has its first-order lowering instead, and a free F, Cl or Br atom has its hydride's shift plus that lowering (an atom's from the DFT code's built-in PBE atom)."}, "check_against_measurements": "This reaction counts as unchecked, as the check had too few cases like it. On 20 measured enthalpies of splitting dimers (halides of Li, Na, K, Al, Ga, In, Sn and Fe, and Al2Me6), ωB97M-V is off by a mean of 5 kJ/mol (3.1%), and passes the marks that were set beforehand.", "check_of_the_search": "Of 139 random reactions that were searched again, with 2.5 times the effort and other random starts, 0 of 263 species and 2 of 32 saddles came out over 4 kJ/mol lower. The largest fall in a barrier was 41 kJ/mol (13%). The reaction enthalpies moved by a mean of 0.1 kJ/mol (0.04%). That leaves out 1 whose repeat hadn't ended.", "products_less_reactants": {"enthalpy_at_298_K_kJ_per_mol": {"ωB97M-V": 157.8, "PBE0-D3(BJ)": 149.1, "r²SCAN-D4": 158.0, "ωB97M(2)": 159.1, "CCSD(T)": 160.4}, "agreement": "The 5 values agree on its sign. They span 11 kJ/mol, or 7% of ωB97M-V's.", "its_parts_kJ_per_mol": {"ωB97M-V electronic energy": 164.0, "spin–orbit shift": -0.1, "PBE0-D3(BJ) zero-point energy": -5.1, "heating to 298 K": -1.0}, "PBE0-D3(BJ)_entropy_at_298_K_J_per_mol_K": 182, "ωB97M-V_Gibbs_energy_at_1_bar_kJ_per_mol": {"298 K": 104, "500 K": 66, "700 K": 29}, "D3(BJ)_dispersion's_part_of_PBE0's_value_kJ_per_mol": 12.2}, "ceilings_on_the_rate": {"method": "A rough ceiling, as no path was searched: the equilibrium constant, times the rate at which the two products would rejoin if every collision of hard spheres 5 Å across did so, and at most kT/h. A barrier to rejoining, a change of spin or the need to line up makes the real rate lower, perhaps by powers of ten. It's the forward rate alone, in the high-pressure limit, so a small molecule at a reactor's pressure can be far slower, and a surface far faster. The rates aren't checked against measurements, and an error of 10 kJ/mol changes one 8-fold at 300 °C. The methods share their entropies, whose error can be tenfold too, and isn't in the spread.", "200 °C": {"log10_of_the_rate_per_s": {"ωB97M-V": 1.5, "PBE0-D3(BJ)": 2.5, "r²SCAN-D4": 1.5, "ωB97M(2)": 1.4, "CCSD(T)": 1.2}, "spread_across_methods_in_powers_of_ten": 1.2, "in_ωB97M-V": {"set_by": "the products' parting", "ΔH_kJ_per_mol": 155, "log10_of_the_prefactor_of_exp(−ΔH/RT)_per_s": 18.6}}, "300 °C": {"log10_of_the_rate_per_s": {"ωB97M-V": 4.5, "PBE0-D3(BJ)": 5.3, "r²SCAN-D4": 4.5, "ωB97M(2)": 4.4, "CCSD(T)": 4.3}, "spread_across_methods_in_powers_of_ten": 1.0, "in_ωB97M-V": {"set_by": "the products' parting", "ΔH_kJ_per_mol": 153, "log10_of_the_prefactor_of_exp(−ΔH/RT)_per_s": 18.5}}, "400 °C": {"log10_of_the_rate_per_s": {"ωB97M-V": 6.6, "PBE0-D3(BJ)": 7.3, "r²SCAN-D4": 6.6, "ωB97M(2)": 6.5, "CCSD(T)": 6.4}, "spread_across_methods_in_powers_of_ten": 0.9, "in_ωB97M-V": {"set_by": "the products' parting", "ΔH_kJ_per_mol": 152, "log10_of_the_prefactor_of_exp(−ΔH/RT)_per_s": 18.4}}}, "species": [{"species": "[In(OEt)]2", "name": "ethoxoindium dimer", "formula": "C4H10In2O2", "spin": "singlet", "starts_relaxed": {"by the learned potential": 64, "by DFT, until clearly higher": 2}, "in_PBE0-D3(BJ)": {"bonds_to_the_centre": [{"ligand": "OEt", "count": 2, "binds": "bridging", "distances_Å": {"In–O": [2.219, 2.221]}, "sum_of_those_bonds'_orders": 0.93, "ligand's_intrinsic_charge_e": -0.46}], "angles_degrees": {"O–In–O": [72]}, "distance_between_the_centres_Å": 3.58, "bond_order_between_the_centres": 0.11, "centre's_charge_e": {"intrinsic": 0.46, "Bader": 0.72}, "dipole_moment_D": 0.1, "highest_filled_level_eV": -5.72, "orbital_gap_eV": 4.66, "zero_point_energy_kJ_per_mol": 365.7, "entropy_at_298_K_J_per_mol_K": 477, "strongest_harmonic_infrared_bands_[cm⁻¹,km/mol]": [[422, 280], [1095, 158], [1132, 352], [2979, 199], [3118, 138]], "atoms_Å": "In 0.000 0.000 0.000; C 1.857 -0.336 -3.563; C 2.201 -0.923 -2.210; O 1.056 -1.275 -1.478; H 1.246 0.562 -3.448; H 2.761 -0.068 -4.115; H 1.291 -1.054 -4.161; H 2.843 -1.805 -2.347; H 2.800 -0.199 -1.640; In 0.010 -3.233 -1.538; C -3.508 -1.899 -0.095; C -2.231 -2.286 0.622; O -1.086 -1.934 -0.110; H -3.569 -2.394 -1.067; H -4.386 -2.182 0.490; H -3.542 -0.820 -0.264; H -2.205 -1.804 1.609; H -2.233 -3.368 0.813"}}, {"species": "In(OEt)", "name": "ethoxoindium", "formula": "C2H5InO", "spin": "singlet", "spins_tried": ["singlet", "triplet"], "starts_relaxed": {"by the learned potential": 30, "by DFT, until clearly higher": 3}, "in_PBE0-D3(BJ)": {"bonds_to_the_centre": [{"ligand": "OEt", "count": 1, "distances_Å": {"In–O": 2.012}, "bond_order": 0.87, "relaxed_force_constant_N_per_m": 215, "ligand's_intrinsic_charge_e": -0.5}], "centre's_charge_e": {"intrinsic": 0.5, "Bader": 0.7}, "dipole_moment_D": 1.44, "highest_filled_level_eV": -6.66, "orbital_gap_eV": 5.33, "zero_point_energy_kJ_per_mol": 180.3, "entropy_at_298_K_J_per_mol_K": 329, "strongest_harmonic_infrared_bands_[cm⁻¹,km/mol]": [[426, 56], [1179, 304], [2972, 122], [2993, 42], [3108, 87]], "atoms_Å": "In 0.000 0.000 0.000; C 1.844 0.073 3.179; C 0.943 1.252 2.861; O 0.293 1.128 1.641; H 1.265 -0.853 3.216; H 2.340 0.201 4.144; H 2.617 -0.036 2.413; H 1.543 2.174 2.869; H 0.201 1.362 3.665"}}], "notes_on_the_results": {"remarks": ["The dimer is bridged by 2 OEt."]}, "run_times": ["search over shapes, conformers and spins, with the learned potential OrbMol-v2, 2 runs (9 to 18 atoms): 27 to 131 s each on 4 vCPUs (AMD EPYC).", "PBE0-D3(BJ) relaxations and vibrations, in the DFT code (18 atoms): 370 s on 8 vCPUs (AMD EPYC).", "single points in four functionals, with PBE0's charges and bond orders, in the DFT code (18 atoms): 189 s on 8 vCPUs (AMD EPYC).", "PBE0-D3(BJ) relaxations and vibrations, in the DFT code (9 atoms): 210 s on 4 vCPUs (AMD EPYC).", "single points in four functionals, with PBE0's charges and bond orders, in the DFT code (9 atoms): 100 s on 4 vCPUs (AMD EPYC).", "PBE0 single points without and with spin–orbit coupling, in the DFT code (18 atoms): 27 s on 8 vCPUs (AMD EPYC).", "CCSD(T) in a triple-zeta basis, and MP2 in a quadruple-zeta one, in the DFT code (18 atoms): 293 s on 32 vCPUs (AMD EPYC).", "PBE0 single points without and with spin–orbit coupling, in the DFT code (9 atoms): 9 s on 4 vCPUs (AMD EPYC).", "CCSD(T) in a triple-zeta basis, and MP2 in a quadruple-zeta one, in the DFT code (9 atoms): 31 s on 8 vCPUs (AMD EPYC)."]}